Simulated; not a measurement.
{"formula": "CdSe", "space_group": "P6_3mc", "property": "the electronic and static permittivities, Born charges and optical vibrations at Γ", "method": {"name": "the dielectric response, starting from the crystal as relaxed in PBE+D3", "program": "our DFT code", "run_in": "PBE+D3", "as_run": ["Our DFT code calculated the response to a field and the vibrations at Γ by perturbation theory in PBE+D3, for the relaxed crystal. The k-mesh may be coarse for the vibrations. It wasn't refined further, since a small error in their forces would change the static permittivity by under 4%."], "by_quantity": ["birefringence: PBE+D3, of the electrons alone, at long wavelengths; in size", "refractive index: PBE+D3, of the electrons alone, at long wavelengths"], "in_general": "Perturbation theory gives the electronic permittivity and, except in most magnets, the Born charges. Where it can't take the ground state's functional, another stands in. Harmonic vibrations give the ions' part. Against measurements, r²SCAN's electronic permittivity was typically 5% off (HSE06's 2%), at worst 31% high or 66% low, and the top frequency 3%. Across 120 crystals, r²SCAN's static permittivity was typically 4% off below 20, and 21% above. Our DFT code gives the electrons' response and force constants. A repeat uses VASP. Our own scripts take slopes where runs give only forces or Berry phases, impose symmetry and sum rules, find the modes, and apply Gonze and Lee's formulas.", "caveats": ["In our tests r²SCAN's ε∞ was 7% above measurement in GaAs, but 29% in Cu₂O, whose band edge has d states."]}, "caution": "Some of these results are doubtful; see the notes after them.", "structure": {"cell": {"a": 4.322, "c": 7.062}, "sites": [["Cd", "2b", "1/3", "2/3", 0], ["Se", "2b", "1/3", "2/3", 0.3754]], "relaxed_in": "PBE+D3", "starting_structure": "a measured one from the Crystallography Open Database"}, "values": {"electronic_permittivity": 7.54, "static_permittivity": 10.8, "refractive_index": 2.745, "birefringence": 0.013, "lowest_optical_vibration_at_Γ_in_cm⁻¹": 30, "highest_vibration_at_Γ_without_the_longitudinal_shift_in_cm⁻¹": 185, "highest_vibration_at_Γ_with_the_longitudinal_shift_in_cm⁻¹": 200}, "notes_on_the_results": {"notes": ["Our DFT code calculated the response to a field and the vibrations at Γ by perturbation theory in PBE+D3, for the relaxed crystal. The k-mesh may be coarse for the vibrations. It wasn't refined further, since a small error in their forces would change the static permittivity by under 4%.", "Electronic permittivity ε∞, with the ions held: 7.51 in the plane of a and b and 7.58 along c, with a mean of 7.54. Well below the gap and above the vibrations, the mean gives a refractive index of 2.745, and the birefringence is 0.013, with the higher index for a field along c. In PBE+D3, whose gaps are usually too narrow, the least direct gap is only 0.63 eV, so the index and the figures that follow from it may be too large. In our tests r²SCAN's ε∞ was 7% above measurement in GaAs, but 29% in Cu₂O, whose band edge has d states.", "Born charges in e, as means over directions: Cd +2.22, Se −2.22. For a shift and a field along c they are +2.29 and −2.29.", "Static permittivity, with the ions free and the cell held: 10.6 in the plane of a and b and 11.2 along c, with a mean of 10.8. Of the 3.29 that the ions add to the mean, 2.08 comes from the vibration at 168 cm⁻¹ (kinetic energy 59% Se and 41% Cd) and 1.21 from that at 164 cm⁻¹ (59% Se and 41% Cd). The polar vibrations' mean frequency, weighted by what each adds and taken over inverse squares, is 167 cm⁻¹.", "Optical vibrations at Γ, without the longitudinal shift, in cm⁻¹: 30 (×2), 121, 164*, 168* (×2), 172 (×2), 185. Those marked * are infrared-active. The lowest one's kinetic energy is 65% Cd and 35% Se, and the highest one's 84% Se and 16% Cd. With the field that a long polar wave brings, the highest frequency in any direction is 200 cm⁻¹, and that vibration's kinetic energy is 59% Se and 41% Cd."], "on_the_method": {"caveats": ["In PBE+D3, whose gaps are usually too narrow, the least direct gap is only 0.63 eV, so the index and the figures that follow from it may be too large."]}}, "run_times": {"this_calculation": ["Our DFT code, PBE+D3 DFPT Γ-point phonons, permittivity and Born charges with their ground state (4 atoms, 486 k-points, 3,240-point non-uniform k-mesh for the field's response in a reduced basis): 3.2 min on 4 vCPUs (Intel Xeon)."]}}